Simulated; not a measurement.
{"formula": "ZnInAlTe2Se2", "space_group": "C2", "property": "effective masses", "method": {"name": "r²SCAN+rVV10 without spin–orbit coupling or phonons, as the bare bands' conductivity masses, averaged over each edge's carriers at 300 K", "program": "The DFT code and BoltzTraP2 26.3.1", "known_error": "In our tests against HSE06 with spin–orbit coupling, r²SCAN's mean masses were 8% off for the electrons of 12 semiconductors and 13% off for the holes of nine, which were mostly too light."}, "notes": ["A carrier's mass is the harmonic mean over directions.", "The distance to the next band is the least at one k-point, among the states within 0.1 eV of the edge.", "Spin–orbit coupling on its heavy atoms can change the masses markedly.", "The remaining notes are on the crystal's structure and ground state.", "The gap in r²SCAN+rVV10 is typically 20 to 30% too narrow, by our tests.", "With spin–orbit coupling a gap in r²SCAN+rVV10 is usually too narrow, so it needn't be nearer the real one than the gap without."], "structure": {"cell": {"a": 8.168, "b": 11.757, "c": 5.835, "beta": 134.37}, "sites": [["Zn", "2a", 0, 0, 0], ["In", "2b", 0, 0.7366, 0.5], ["Al", "2a", 0, 0.5028, 0], ["Te", "4c", 0.2158, 0.3672, 0.4944], ["Se", "4c", 0.2385, 0.1186, 0.9668]], "relaxed_in": "r²SCAN+rVV10", "starting_structure": "a calculated one from the Open Quantum Materials Database"}, "values": {"electron_mass_mₑ": 0.21, "electron_masses_by_direction_mₑ": {"at 7° from a": 0.17, "along b": 0.22, "at 7° from the normal to the ab plane": 0.25}, "electron_density_of_states_mass_mₑ": 0.2, "effective_density_of_conduction_states_at_300_K_per_cm3": 2.2e+18, "conduction_bottom_at": "Γ", "distance_to_the_next_conduction_band_eV": 0.62, "hole_mass_mₑ": 0.42, "hole_masses_by_direction_mₑ": {"along a": 0.16, "along b": 1.5, "normal to the ab plane": 9.8}, "hole_density_of_states_mass_mₑ": 2.1, "effective_density_of_valence_states_at_300_K_per_cm3": 7.6e+19, "valence_top_at": "Γ", "distance_to_the_next_valence_band_eV": 0.34}, "ground_state": {"method": "r²SCAN+rVV10", "program": "dft", "energy_above_hull_meV_per_atom": 65, "magnetic_order": "none"}, "run_times": {"this_property": ["r²SCAN+rVV10 single point with band energies, 3 runs (7 atoms, 48 k-points): from 8 s (bands at 1 k-point) to 22 s (bands at 75 k-points) on 4 vCPUs (AMD EPYC), summing to 44 s.", "r²SCAN+rVV10 single point with band energies, 4 runs (7 atoms, 48 k-points): from 17 s to 24 s (both of those: bands at 320 k-points) on 16 vCPUs (AMD EPYC), summing to 78 s.", "BoltzTraP2, band interpolation and Boltzmann transport (7 atoms, 4 bands, 615 irreducible k-points): 25 s on 4 vCPUs (AMD EPYC).", "Together these used 25 vCPU-minutes."]}}